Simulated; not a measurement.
{"formula": "Y3HfN4", "space_group": "Cmmm", "property": "electron–phonon coupling and superconductivity", "method": {"name": "Harmonic phonons and their coupling to the electrons by linear response in PBEsol, with spin–orbit coupling, and then the isotropic Eliashberg equations, with an assumed μ* of 0.13, the conventional value (arXiv:cond-mat/9604124), which we take at the phonons' root mean square energy", "program": "dft", "known_error": "In our tests on 11 heavy superconductors it gave 0.4 to 3.4 times the measured transition temperatures, and typically 0.8 times."}, "notes": ["The mesh of phonons stands for a supercell 12 Å wide. The electrons' smearing of 0.4 eV, with which the phonons were calculated, can hide a weak charge-density wave. For the sums over the Fermi surface, the phonons and their coupling were interpolated onto a much denser mesh.", "The anisotropic transition temperature is from equations that let the gap vary over the Fermi surface, and follow the density of states away from the Fermi level.", "With an eighth of the points on the mesh for the Fermi surface, λ comes out within 1%. The full mesh's density of states is within 3% of the converged one. The phonons' own mesh wasn't refined. At q = (0, 0, 0.5), q = (0, 1, 0.5) and q = (0.5, 0.5, 0) in the reciprocal axes of the cell that is given, where a distortion would double the primitive cell, the phonons are merely interpolated, so an instability there could be missed.", "A transition temperature of zero means that none was found down to 0.1 K.", "It's in PBEsol since we don't run r²SCAN's linear response with spin–orbit coupling."], "caution": "Some of these results are doubtful; see the notes after them.", "values": {"electron_phonon_coupling_lambda": 0.32, "lambda_by_the_element_that_moves": {"Y": 0.09, "Hf": 0.04, "N": 0.19}, "three_lowest_branches_share_of_lambda_percent": 12, "most_strongly_coupled_share_of_the_zone_that_gives_half_of_lambda_percent": 38, "superconducting_temperature_K": 0.0, "superconducting_temperature_at_other_mu_star_K": {"0.10": 0.28, "0.16": 0}, "superconducting_temperature_anisotropic_K": 0.16, "sommerfeld_coefficient_with_phonon_enhancement_mJ_per_K2_per_mol_of_formula_units": 3.7, "states_of_both_spins_at_fermi_level_per_eV_per_atom": 0.15, "plasma_energy_eV": 4.9, "root_mean_square_fermi_speed_1e6_m_per_s": 0.91, "coupling_weighted_logarithmic_mean_phonon_energy_meV": 37, "coupling_weighted_root_mean_square_phonon_energy_meV": 44, "lambda_times_mean_square_phonon_energy_meV2": 620, "phonon_energy_below_which_half_of_lambda_lies_meV": 46, "highest_phonon_energy_meV": 73}, "structure": {"cell": {"a": 6.789, "b": 9.559, "c": 3.375}, "sites": [["Y", "2a", 0, 0, 0], ["Y", "4f", 0.25, 0.25, 0.5], ["Hf", "2b", 0.5, 0, 0], ["N", "4h", 0.2673, 0, 0.5], ["N", "4i", 0, 0.2606, 0]], "relaxed_in": "r²SCAN", "starting_structure": "a calculated one from the Alexandria database"}, "ground_state": {"method": "r²SCAN", "program": "dft", "energy_above_hull_meV_per_atom": 10, "magnetic_order": "none"}, "notes_on_the_results": {"notes": ["The values aren't for the structure given, but for the one to which it relaxes again in PBEsol without spin–orbit coupling, where its volume is 2.2% smaller.", "A run warned that the anisotropic equations gave gaps of both signs. An assumed μ* can then stand for too little repulsion, so their transition temperature may be too high."]}, "run_times": {"this_property": ["PBEsol single point, 2 runs (8 atoms): 5 s (105 k-points) and 16 s (864 k-points) on 4 vCPUs (Intel Xeon).", "PBEsol relaxation (8 atoms, 336 k-points, 6 steps): 24 s on 4 vCPUs (Intel Xeon Platinum 8259CL).", "PBEsol+SOC DFPT electron–phonon coupling with its ground state, Boltzmann resistivity and Eliashberg equations (8 atoms, 324 k-points, 12-point q-mesh, 6,144-point fine k- and q-mesh): 5.9 h on 60 vCPUs (Intel Xeon).", "Together these used 355 vCPU-hours."]}}